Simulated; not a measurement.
{"material": "amorphous P₁O₂.₁₄N₀.₂₄ on GaN", "family": "amorphous insulators on GaN and silicon carbide", "design": {"channel": "GaN", "host": "P", "guest": "P", "share": 0.3, "nitrogen": 0.1}, "what": "one cell of amorphous P₁O₂.₁₄N₀.₂₄", "formula": "N8O73P34", "method": "Quenched from the melt with the learned potential PET-MAD, which also gave the vibrations, and relaxed with its cell in r²SCAN (our DFT code). The gap with vibrations is from one snapshot, so its difference from the gap at rest is noisy. A gap is at Γ. It passes over one filled level for every 20 anions, and up to as many empty ones that are spread over fewer than ten atoms. The optical permittivity is from r²SCAN in VASP.", "check_against_measurements": {"summary": "Barriers for holes were compared with 18 photoemission values from three groups, mostly of simple oxides on GaN. A change of insulator within one group's values was 0.63 eV off, against 1.03 eV for predicting no change, but among the metal oxides alone it was hardly better than predicting no change. Barriers for electrons failed the same check (1.6 eV off, no better than no change), and oxynitrides, the interface's own dipole and the other properties are unchecked.", "properties": {"barrier for holes": {"bar": "missed, with an error in a change of 0.63 eV, where 0.5 was allowed and predicting no change gives 1.03", "least_change_taken_as_resolved": "0.65 eV"}}, "failed": {"barrier for electrons": "an error in a change of 1.63 eV, against a bar of 0.50 and 1.60 for predicting no change"}}, "known_limit": "Against 12 measured cases on GaN and SiC, ten of this method's conduction edges were within about 0.8 eV, as often high as low. MgO's was about 3 eV too low, and that of an oxide of Al and Ti 1.5 eV too high. So a change in the barrier for electrons between insulators was no better than predicting none.", "caveats": ["By our own rule, a cell is partly crystallised if its cations' strongest Bragg peak is over half a perfect crystal's. Glassy ones have 0.15 to 0.4 of it, and some lie between.", "The hybrid's gaps of these glasses can miss those of real films by about 2 eV either way. Silica's is 9.9 eV against a measured 8.9 (Afanas'ev and Stesmans, 2000), and MgO's barriers on GaN are 2.3 eV for holes and 0.1 for electrons, against a measured 1.2 and 2.8 (Supardan and colleagues, 2019)."], "quench_ps": 14.4, "partly_crystallised": false, "density_g_cm3": 1.877, "optical_permittivity_zz": 2.027, "gap_ev": {"r2scan": 4.707, "hse06": 5.749, "dielectric_dependent_pbe0": 9.076, "dielectric_dependent_pbe0_with_vibrations": 7.924}, "cations": {"P": {"anions_around": 4.0, "median_bond_angstrom": 1.587}}, "largest_force_left_ev_angstrom": 0.062, "structure_from_learned_potential": {"lattice_angstrom": [[12.973, 0.0, 0.0], [0.0, 12.973, 0.0], [0.0, 0.0, 12.973]], "sites_fractional": [["N", 0.6082, 0.2647, 0.5473], ["O", 0.5656, 0.9466, 0.2268], ["O", 0.1162, 0.1738, 0.1914], ["O", 0.4877, 0.4228, 0.504], ["O", 0.5567, 0.3047, 0.357], ["N", 0.2554, 0.1159, 0.4826], ["O", 0.4733, 0.7864, 0.5342], ["P", 0.0052, 0.417, 0.3962], ["O", 0.2245, 0.7913, 0.7631], ["O", 0.2115, 0.9772, 0.154], ["N", 0.3534, 0.9357, 0.5103], ["O", 0.7752, 0.689, 0.1882], ["O", 0.068, 0.4806, 0.0896], ["O", 0.3794, 0.8965, 0.2185], ["O", 0.1773, 0.8048, 0.0637], ["P", 0.7883, 0.4388, 0.3738], ["O", 0.1376, 0.6151, 0.7872], ["O", 0.0322, 0.907, 0.1643], ["O", 0.6091, 0.6495, 0.5015], ["O", 0.9277, 0.1832, 0.247], ["P", 0.0126, 0.1932, 0.1528], ["P", 0.8679, 0.8721, 0.4194], ["P", 0.3805, 0.3917, 0.5358], ["O", 0.3684, 0.8521, 0.8862], ["P", 0.6016, 0.3462, 0.4514], ["O", 0.2593, 0.9877, 0.3386], ["P", 0.3606, 0.1531, 0.7725], ["P", 0.0428, 0.9924, 0.462], ["P", 0.1322, 0.9017, 0.0916], ["O", 0.0978, 0.978, 0.0027], ["O", 0.0165, 0.0947, 0.8677], ["O", 0.9672, 0.8981, 0.4887], ["O", 0.7628, 0.1981, 0.661], ["O", 0.5978, 0.1004, 0.6621], ["O", 0.1529, 0.9468, 0.4911], ["P", 0.5314, 0.6859, 0.5717], ["O", 0.3191, 0.0539, 0.8031], ["O", 0.8273, 0.0791, 0.7979], ["O", 0.4129, 0.1814, 0.037], ["P", 0.2631, 0.997, 0.4666], ["O", 0.4821, 0.1684, 0.7994], ["P", 0.3426, 0.8035, 0.7898], ["N", 0.3093, 0.2588, 0.7997], ["O", 0.1755, 0.5619, 0.6002], ["P", 0.4868, 0.897, 0.1481], ["N", 0.964, 0.1178, 0.068], ["N", 0.8152, 0.3425, 0.2996], ["O", 0.9341, 0.4388, 0.9875], ["P", 0.9605, 0.5415, 0.0584], ["P", 0.3603, 0.8274, 0.5677], ["P", 0.0341, 0.3783, 0.0291], ["P", 0.7522, 0.0823, 0.4023], ["O", 0.9178, 0.8508, 0.3088], ["O", 0.3621, 0.2777, 0.4939], ["O", 0.9141, 0.9711, 0.933], ["P", 0.4734, 0.623, 0.733], ["O", 0.5799, 0.9949, 0.8269], ["P", 0.6354, 0.0518, 0.2096], ["P", 0.3015, 0.9859, 0.2302], ["O", 0.1175, 0.8055, 0.3101], ["O", 0.2197, 0.26, 0.6194], ["O", 0.1035, 0.3218, 0.9626], ["O", 0.9599, 0.9547, 0.7298], ["N", 0.6674, 0.0849, 0.3222], ["O", 0.3636, 0.3871, 0.6535], ["P", 0.7804, 0.1916, 0.7839], ["P", 0.9987, 0.0478, 0.9818], ["O", 0.4422, 0.6065, 0.6123], ["O", 0.9853, 0.3069, 0.1188], ["O", 0.09, 0.4325, 0.4856], ["O", 0.0433, 0.9876, 0.3383], ["O", 0.0155, 0.0912, 0.5052], ["O", 0.0536, 0.7915, 0.8561], ["O", 0.5042, 0.5344, 0.7924], ["P", 0.846, 0.6161, 0.237], ["O", 0.8981, 0.4598, 0.4382], ["P", 0.5782, 0.0979, 0.7855], ["O", 0.0722, 0.7189, 0.6653], ["O", 0.2795, 0.7507, 0.5562], ["O", 0.1859, 0.412, 0.7421], ["O", 0.9717, 0.6413, 0.0104], ["O", 0.7952, 0.7995, 0.4601], ["O", 0.8838, 0.5283, 0.15], ["O", 0.4604, 0.9922, 0.0733], ["O", 0.5587, 0.706, 0.6935], ["P", 0.1808, 0.5196, 0.4864], ["O", 0.1788, 0.5924, 0.403], ["O", 0.2897, 0.4551, 0.4876], ["P", 0.1163, 0.7391, 0.7809], ["O", 0.3572, 0.0884, 0.2051], ["P", 0.0349, 0.875, 0.2829], ["O", 0.7092, 0.042, 0.1263], ["O", 0.9805, 0.292, 0.4039], ["O", 0.9911, 0.5325, 0.6656], ["O", 0.3815, 0.6859, 0.7813], ["O", 0.5069, 0.7981, 0.1037], ["P", 0.9308, 0.0173, 0.817], ["P", 0.8872, 0.2556, 0.3333], ["P", 0.4446, 0.1081, 0.1135], ["P", 0.0831, 0.5938, 0.6765], ["O", 0.3837, 0.8569, 0.6877], ["P", 0.3004, 0.1935, 0.5595], ["O", 0.7719, 0.5353, 0.3073], ["N", 0.6984, 0.4197, 0.4528], ["O", 0.3766, 0.1513, 0.6414], ["O", 0.8383, 0.2751, 0.8279], ["O", 0.0404, 0.4436, 0.2942], ["O", 0.9358, 0.6436, 0.3007], ["O", 0.8312, 0.1738, 0.4073], ["P", 0.2615, 0.3334, 0.72], ["O", 0.6663, 0.1758, 0.825], ["O", 0.824, 0.9865, 0.4001], ["P", 0.6643, 0.1734, 0.5917], ["O", 0.7084, 0.0864, 0.5156], ["O", 0.5418, 0.1316, 0.1807]]}, "structure_after_r2scan": {"lattice_angstrom": [[12.318, 0.007, 0.041], [0.007, 13.287, -0.733], [0.041, -0.733, 12.649]], "sites_fractional": [["N", 0.6094, 0.2582, 0.5547], ["O", 0.5778, 0.9554, 0.1897], ["O", 0.1299, 0.1937, 0.1713], ["O", 0.4976, 0.4144, 0.5273], ["O", 0.5594, 0.297, 0.3644], ["N", 0.2648, 0.1035, 0.4776], ["O", 0.4821, 0.7863, 0.5534], ["P", 0.0121, 0.4128, 0.3955], ["O", 0.2045, 0.7998, 0.7718], ["O", 0.2062, 0.971, 0.1506], ["N", 0.3625, 0.9313, 0.5191], ["O", 0.7435, 0.6743, 0.2239], ["O", 0.0645, 0.4795, 0.0913], ["O", 0.3905, 0.8921, 0.1674], ["O", 0.188, 0.8011, 0.0324], ["P", 0.7855, 0.4344, 0.3884], ["O", 0.1301, 0.6247, 0.8033], ["O", 0.0238, 0.896, 0.1343], ["O", 0.6254, 0.6483, 0.5261], ["O", 0.9321, 0.1841, 0.2298], ["P", 0.019, 0.2018, 0.1346], ["P", 0.8543, 0.8719, 0.3928], ["P", 0.3822, 0.3851, 0.548], ["O", 0.3376, 0.8944, 0.9029], ["P", 0.6036, 0.3392, 0.4665], ["O", 0.2871, 0.9579, 0.3308], ["P", 0.3573, 0.1658, 0.7795], ["P", 0.0424, 0.9794, 0.4477], ["P", 0.134, 0.8947, 0.0666], ["O", 0.1054, 0.9692, 0.9825], ["O", 0.0391, 0.071, 0.8395], ["O", 0.962, 0.8881, 0.4642], ["O", 0.7622, 0.2145, 0.6839], ["O", 0.6007, 0.1023, 0.6628], ["O", 0.1572, 0.9363, 0.4765], ["P", 0.5406, 0.6926, 0.5947], ["O", 0.3022, 0.0743, 0.8016], ["O", 0.846, 0.0698, 0.7541], ["O", 0.3947, 0.1965, 0.0627], ["P", 0.2741, 0.9851, 0.4625], ["O", 0.4844, 0.171, 0.8149], ["P", 0.3253, 0.8283, 0.8055], ["N", 0.3113, 0.275, 0.8108], ["O", 0.1831, 0.5602, 0.615], ["P", 0.5006, 0.912, 0.0967], ["N", 0.9735, 0.1211, 0.0431], ["N", 0.8114, 0.3383, 0.3019], ["O", 0.9131, 0.4419, 0.9977], ["P", 0.9503, 0.5415, 0.0797], ["P", 0.3607, 0.8303, 0.5767], ["P", 0.0202, 0.3796, 0.0224], ["P", 0.7559, 0.0834, 0.4003], ["O", 0.9044, 0.8427, 0.2763], ["O", 0.3628, 0.2715, 0.4992], ["O", 0.9114, 0.9731, 0.9036], ["P", 0.4742, 0.65, 0.7598], ["O", 0.5637, 0.9884, 0.8076], ["P", 0.643, 0.0631, 0.2092], ["P", 0.3108, 0.9744, 0.2163], ["O", 0.1112, 0.7883, 0.2669], ["O", 0.2138, 0.254, 0.6261], ["O", 0.0863, 0.3237, 0.9413], ["O", 0.9702, 0.9241, 0.6984], ["N", 0.6519, 0.0811, 0.335], ["O", 0.3557, 0.3914, 0.6666], ["P", 0.7937, 0.1776, 0.7954], ["P", 0.0089, 0.0418, 0.9566], ["O", 0.4441, 0.6205, 0.6345], ["O", 0.9771, 0.3087, 0.1089], ["O", 0.1, 0.43, 0.4877], ["O", 0.0474, 0.9712, 0.3203], ["O", 0.014, 0.0779, 0.5006], ["O", 0.0243, 0.7946, 0.8706], ["O", 0.5016, 0.5694, 0.8216], ["P", 0.8246, 0.6149, 0.2728], ["O", 0.9037, 0.461, 0.4457], ["P", 0.5771, 0.0915, 0.786], ["O", 0.0516, 0.7045, 0.6762], ["O", 0.2754, 0.7555, 0.5562], ["O", 0.1693, 0.4129, 0.7556], ["O", 0.9595, 0.6396, 0.0415], ["O", 0.7634, 0.8218, 0.4345], ["O", 0.8801, 0.53, 0.1793], ["O", 0.4641, 0.013, 0.0482], ["O", 0.5654, 0.7258, 0.7207], ["P", 0.1911, 0.5167, 0.494], ["O", 0.1918, 0.5848, 0.4141], ["O", 0.3025, 0.4505, 0.4914], ["P", 0.0965, 0.7418, 0.7931], ["O", 0.362, 0.0798, 0.2124], ["P", 0.0282, 0.8614, 0.2511], ["O", 0.7378, 0.0666, 0.1409], ["O", 0.9874, 0.2922, 0.3989], ["O", 0.9881, 0.5166, 0.6738], ["O", 0.3776, 0.7188, 0.8085], ["O", 0.533, 0.826, 0.0254], ["P", 0.9425, 0.9999, 0.7848], ["P", 0.8879, 0.2534, 0.3261], ["P", 0.4412, 0.1189, 0.1182], ["P", 0.0775, 0.5861, 0.6889], ["O", 0.3718, 0.8693, 0.7026], ["P", 0.3029, 0.1884, 0.5618], ["O", 0.7562, 0.5263, 0.3321], ["N", 0.7038, 0.4127, 0.4782], ["O", 0.3838, 0.1571, 0.6454], ["O", 0.8589, 0.2451, 0.8649], ["O", 0.0497, 0.4353, 0.2929], ["O", 0.912, 0.6536, 0.3448], ["O", 0.8369, 0.1734, 0.3967], ["P", 0.2522, 0.337, 0.7318], ["O", 0.679, 0.1496, 0.8419], ["O", 0.8307, 0.99, 0.378], ["P", 0.6699, 0.1765, 0.6013], ["O", 0.7318, 0.0916, 0.5232], ["O", 0.5484, 0.141, 0.1808]]}, "run_times": ["r²SCAN and HSE06 on the channel's crystal in our DFT code (4 atoms): 11 s on 16 vCPUs (Intel Xeon).", "melt, quench and vibrations of the glass with PET-MAD, 6 runs (115 atoms): 1,892 to 2,780 s each on 4 vCPUs (AMD EPYC).", "r²SCAN relaxation of the glass in our DFT code, 4 runs (115 atoms): 360 to 850 s each on 16 vCPUs (AMD EPYC, Intel Xeon).", "levels of the glass in our DFT code, once with HSE06 and twice with dielectric-dependent PBE0, 4 runs (115 atoms): 270 to 405 s each on 16 vCPUs (AMD EPYC).", "r²SCAN relaxation of the glass in our DFT code, with no result, 2 runs: 661 to 1,967 s each on 16 vCPUs (AMD EPYC).", "melt and quench of the insulator on the channel with PET-MAD, 10 runs (295 atoms): 1,335 to 2,876 s each on 16 vCPUs (AMD EPYC, Intel Xeon).", "r²SCAN relaxation of the stack in our DFT code, 10 runs (385 atoms): 845 to 1,955 s each on 16 vCPUs (Intel Xeon)."]}